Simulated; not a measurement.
{"series": "Ir in the voids of amorphous Ti–Si–N with 43 to 50% N", "what_changes": "the share of Si", "about": "These values are gathered from the members' own records, and the series may have further members that aren't given here. A pair of members is compared in the methods that have both. The methods disagree on it if two put it in opposite orders, each by more than any stated margin, and it's otherwise too close to tell if one is within that margin. Signs are counted likewise. A percentage is null where the mean size is within the margin. Agreement between methods doesn't show that they're right.", "quantities": [{"quantity": "the mean solution energy of an extra atom that was put into a void, against its element, in eV", "methods_and_checks": ["Plane-wave PAW DFT, on paths that a learned potential proposed, in cells of 100 to 120 atoms that learned potentials quenched. The other methods are single points on them, and PBEsol's and RPBE's are scaled to their own volumes. This missed its check. It rests on three loose measurements of Cu's activation energy, with a mark of 25% on average. The last probably includes the energy of solution, and our mean top over the element is 58% under it. We found no value that we could use for amorphous Ta–N, Ta–Si–N, Ti–Si–N, W–N or a carbide. In 32 scored cases in metallic glasses the same barrier was on average 53% off, and too low in all. So these single hops' barriers and rates shouldn't be taken for those of long-range diffusion. No solution energy was checked. Sites differ, so in nitrides and carbides a case's mean solution energy has a standard error of about 0.24 eV (34% of its typical size), and its mean barrier one of 0.23 eV (18%). In other hosts those are 0.16 eV (26%) and 0.18 eV (16%)."], "members": [{"member": "amorphous TiN", "note": "Its record has doubts on 1 of 4 places.", "PBEsol": 0.78, "RPBE": 1.04}, {"member": "amorphous Ti₃₅Si₂₂N₄₃"}]}, {"quantity": "the mean barrier of the lowest single hop that was found from where it came to rest, in eV", "methods_and_checks": ["Plane-wave PAW DFT, on paths that a learned potential proposed, in cells of 100 to 120 atoms that learned potentials quenched. The other methods are single points on them, and PBEsol's and RPBE's are scaled to their own volumes. This missed its check. It rests on three loose measurements of Cu's activation energy, with a mark of 25% on average. The last probably includes the energy of solution, and our mean top over the element is 58% under it. We found no value that we could use for amorphous Ta–N, Ta–Si–N, Ti–Si–N, W–N or a carbide. In 32 scored cases in metallic glasses the same barrier was on average 53% off, and too low in all. So these single hops' barriers and rates shouldn't be taken for those of long-range diffusion. No solution energy was checked. Sites differ, so in nitrides and carbides a case's mean solution energy has a standard error of about 0.24 eV (34% of its typical size), and its mean barrier one of 0.23 eV (18%). In other hosts those are 0.16 eV (26%) and 0.18 eV (16%)."], "members": [{"member": "amorphous TiN", "note": "Its record has doubts on 1 of 4 places.", "r²SCAN": 2.01, "PBEsol": 2.05, "RPBE": 1.9}, {"member": "amorphous Ti₃₅Si₂₂N₄₃"}]}, {"quantity": "the mean energy at that hop's top, against the guest's element, in eV", "methods_and_checks": ["Plane-wave PAW DFT, on paths that a learned potential proposed, in cells of 100 to 120 atoms that learned potentials quenched. The other methods are single points on them, and PBEsol's and RPBE's are scaled to their own volumes. This missed its check. It rests on three loose measurements of Cu's activation energy, with a mark of 25% on average. The last probably includes the energy of solution, and our mean top over the element is 58% under it. We found no value that we could use for amorphous Ta–N, Ta–Si–N, Ti–Si–N, W–N or a carbide. In 32 scored cases in metallic glasses the same barrier was on average 53% off, and too low in all. So these single hops' barriers and rates shouldn't be taken for those of long-range diffusion. No solution energy was checked. Sites differ, so in nitrides and carbides a case's mean solution energy has a standard error of about 0.24 eV (34% of its typical size), and its mean barrier one of 0.23 eV (18%). In other hosts those are 0.16 eV (26%) and 0.18 eV (16%)."], "members": [{"member": "amorphous TiN", "note": "Its record has doubts on 1 of 4 places.", "r²SCAN": 2.93, "PBEsol": 2.83, "RPBE": 2.94}, {"member": "amorphous Ti₃₅Si₂₂N₄₃"}]}]}